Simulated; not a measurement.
{"formula": "BaCuSeF", "space_group": "P4/nmm", "property": "an insulator's quasiparticle gap, with spin–orbit coupling", "method": {"name": "G₀W₀ with spin–orbit coupling, starting from the crystal as relaxed in r²SCAN", "program": "dft", "run_in": "G₀W₀ with spin–orbit coupling", "as_run": ["G₀W₀ from r²SCAN, by the DFT code, on the structure that r²SCAN relaxed in the DFT code, with the screening's full dependence on frequency and without phonons. Each band edge is then moved as spin–orbit coupling moves it in r²SCAN."], "by_quantity": ["band gap, least direct gap: G₀W₀ from r²SCAN, plus r²SCAN's shift by spin–orbit coupling"], "in_general": "One step of many-body perturbation theory corrects the band edges, usually r²SCAN's. With elements beyond Ni, each then moves as spin–orbit coupling moves it in r²SCAN. Excitons and phonons are left out. On 23 heavy-atom crystals it missed measured gaps by 0.2 eV on average and 0.9 at worst, mostly too wide. Beyond those, CsF's was 0.8 too narrow. Those tests extrapolated the basis, where this calculation takes the DFT code's correction for it, and their errors needn't hold where compact d or f levels form a band edge. The DFT code calculates the quasiparticle levels, and r²SCAN's with and without the coupling. Our own scripts extrapolate the first in k-points, apply the DFT code's correction for the incomplete basis, interpolate them onto the crystal's denser bands, and add the coupling's effect.", "caveats": ["No parameter was fitted to measurement, but r²SCAN is G₀W₀'s usual start here because it came nearest to measured gaps in tests, which may have included this crystal."]}, "notes": ["G₀W₀ from r²SCAN, by the DFT code, on the structure that r²SCAN relaxed in the DFT code, with the screening's full dependence on frequency and without phonons. Each band edge is then moved as spin–orbit coupling moves it in r²SCAN."], "caution": "Some of these results are doubtful; see the notes after them.", "structure": {"origin_choice": 2, "cell": {"a": 4.221, "c": 9.17}, "sites": [["Ba", "2c", 0.25, 0.25, 0.3288], ["Cu", "2a", 0.75, 0.25, 0], ["Se", "2c", 0.25, 0.25, 0.8483], ["F", "2b", 0.75, 0.25, 0.5]], "relaxed_in": "r²SCAN", "starting_structure": "a calculated one from the Materials Project"}, "values": {"band_gap_by_G₀W₀_plus_r²SCAN's_shift_by_spin–orbit_coupling_in_eV": 2.86, "least_direct_gap_by_G₀W₀_plus_r²SCAN's_shift_by_spin–orbit_coupling_in_eV": 2.86, "excess_of_the_least_direct_gap_over_the_band_gap_by_G₀W₀_plus_r²SCAN's_shift_by_spin–orbit_coupling_in_eV": 0}, "notes_on_the_results": {"notes": ["Band gap in G₀W₀, with spin–orbit coupling: 2.86 eV, direct, at Γ. Other k-points, in another valley or along a flat band, lie so near an edge in energy that whether the gap is direct is too close to tell. Taken at face value, the valence band is 0.01 eV lower at Z than at Γ. Without the coupling the band gap is 2.91 eV. The steps and the error that follow are of that gap.", "In r²SCAN, G₀W₀'s two edge states lie 1.73 eV apart. With bare exact exchange in place of r²SCAN's exchange and correlation they would lie 10.2 eV apart, so screening takes back 7.3 eV. The quasiparticles' weights Z are 0.73 at the top and 0.80 at the bottom.", "Convergence: 50 k-points, with the screening and the empty bands cut off at 100 eV, give an unconverged 2.40 eV between the final edge states. Extrapolating the mesh, from 16 and 50 points, changes that by +0.02 eV. The DFT code's own correction for the incomplete basis, taken from two further runs on that finer mesh, one without it and one with it and with the program's own choice of bands and screening cutoff, changes those states' separation by +0.49 eV. The numerical error is about ±0.25 eV, mostly from the basis. That error's share from the basis isn't measured for this crystal, but is taken as 40% of the correction, and at least 0.25 eV.", "The compact d levels of Cu converge very slowly with the basis in GW, so where they form a band edge, the gap rests on the DFT code's correction for that basis, and may be off by a few tenths of an eV."], "on_the_method": {"caveats": ["The compact d levels of Cu converge very slowly with the basis in GW, so where they form a band edge, the gap rests on the DFT code's correction for that basis, and may be off by a few tenths of an eV.", "The numerical error is about ±0.25 eV, mostly from the basis. That error's share from the basis isn't measured for this crystal, but is taken as 40% of the correction, and at least 0.25 eV."], "uncertainty_of_the_calculation": {"band gap": "0.25 eV"}}}, "run_times": {"this_calculation": ["G₀W₀@r²SCAN quasiparticle energies with their ground state, 2 runs (8 atoms, 423 bands, 100 eV screening cutoff): 18 s (16 k-points) and 41 s (50 k-points) on 4 vCPUs (AMD EPYC).", "G₀W₀@r²SCAN quasiparticle energies without the basis correction, with their ground state (8 atoms, 50 k-points, 423 bands, 100 eV screening cutoff): 47 s on 4 vCPUs (Intel Xeon).", "G₀W₀@r²SCAN quasiparticle energies with the basis correction, with their ground state (8 atoms, 50 k-points, 279 bands, 100 eV screening cutoff): 47 s on 4 vCPUs (Intel Xeon).", "r²SCAN single point with band energies (8 atoms, 64 k-points, bands at 13 k-points): 9 s on 4 vCPUs (Intel Xeon Platinum 8488C).", "r²SCAN+SOC single point with band energies (8 atoms, 64 k-points, with a search for the band edges over many further k-points): 13 s on 16 vCPUs (AMD EPYC).", "Together these used 14 vCPU-minutes."]}}